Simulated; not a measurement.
{"series": "Responses to fields and strains: Fluorite oxides with 4 N on anion sites and 2 anion vacancies, in a cell of 32 formula units, stress-free", "what_changes": "the host", "about": "These values are gathered from the members' own records, and the series may have further members that aren't given here. A pair of members is compared in the methods that have both. The methods disagree on it if two put it in opposite orders, each by more than any stated margin, and it's otherwise too close to tell if one is within that margin. Signs are counted likewise. A percentage is null where the mean size is within the margin. Agreement between methods doesn't show that they're right.", "quantities": [{"quantity": "the polar phase's mean static permittivity", "methods_and_checks": ["DFT, for one domain at 0 K, from structures that the learned potential PET-MAD proposed. Each functional has its own relaxations. Against measurements, the static permittivity of stress-free cells in r²SCAN+rVV10 had errors of −31 to +145% (8 values) in HfO2 and its alloys and −11 to +27% (6 values) in ZrO2 and its alloys."], "members": [{"member": "Hf0.5Zr0.5O2", "note": "In LDA the polar cell lies 25% of the way from the pure phase to the tetragonal phase, so its piezoelectric constants can be far from an undistorted one's.", "r²SCAN+rVV10": 28.0, "r²SCAN": 27.6, "PBEsol": 28.3, "LDA": 37.4, "HSE06": 26.8}, {"member": "HfO2", "r²SCAN+rVV10": 24.1, "r²SCAN": 24.5, "PBEsol": 25.3, "LDA": 25.3, "HSE06": 23.7}, {"member": "ZrO2", "note": "In every method the polar cell lies 26 to 28% of the way from the pure phase to the tetragonal phase, so its piezoelectric constants can be far from an undistorted one's. Of two searches for the stress-free polar phase, before any neutral vacancy was added, the less distorted cell was kept, which lay 26% of the way to another phase or variant. The other, at 29%, was 15 meV per formula unit lower in r²SCAN+rVV10.", "r²SCAN+rVV10": 27.8, "r²SCAN": 28.4, "PBEsol": 29.1, "LDA": 28.6, "HSE06": 27.0}], "agreement": {"margin": 0.3, "all methods": {"on_each_member's_sign": {"agree": 3, "disagree": 0}, "on_each_pair's_order": {"agree": 2, "disagree": 1}}, "r²SCAN against r²SCAN+rVV10": {"on_each_member's_sign": {"agree": 3, "disagree": 0}, "on_each_pair's_order": {"agree": 2, "disagree": 0, "too_close_to_tell": 1}, "mean_difference": 0.2, "mean_absolute_difference_as_percent_of_the_mean_size": 1.8, "mean_absolute_difference_in_changes_between_members_as_percent_of_their_mean_size": 25.6}, "PBEsol against r²SCAN+rVV10": {"on_each_member's_sign": {"agree": 3, "disagree": 0}, "on_each_pair's_order": {"agree": 2, "disagree": 0, "too_close_to_tell": 1}, "mean_difference": 0.933, "mean_absolute_difference_as_percent_of_the_mean_size": 3.5, "mean_absolute_difference_in_changes_between_members_as_percent_of_their_mean_size": 25.6}, "LDA against r²SCAN+rVV10": {"on_each_member's_sign": {"agree": 3, "disagree": 0}, "on_each_pair's_order": {"agree": 2, "disagree": 0, "too_close_to_tell": 1}, "mean_difference": 3.8, "mean_absolute_difference_as_percent_of_the_mean_size": 14.3, "mean_absolute_difference_in_changes_between_members_as_percent_of_their_mean_size": 220.5}, "HSE06 against r²SCAN+rVV10": {"on_each_member's_sign": {"agree": 3, "disagree": 0}, "on_each_pair's_order": {"agree": 2, "disagree": 0, "too_close_to_tell": 1}, "mean_difference": -0.8, "mean_absolute_difference_as_percent_of_the_mean_size": 3.0, "mean_absolute_difference_in_changes_between_members_as_percent_of_their_mean_size": 20.5}}}, {"quantity": "the polar phase's e33, in C/m²", "methods_and_checks": ["DFT, for one domain at 0 K, from structures that the learned potential PET-MAD proposed. Each functional has its own relaxations. Signs are for an axis along the polarisation, as counted from the fluorite structure. This quantity wasn't checked against measurements in HfO2 or ZrO2."], "members": [{"member": "Hf0.5Zr0.5O2", "note": "In LDA the polar cell lies 25% of the way from the pure phase to the tetragonal phase, so its piezoelectric constants can be far from an undistorted one's.", "PBEsol": -0.36, "LDA": 2.02, "HSE06": -0.14}, {"member": "HfO2", "r²SCAN": -0.39, "PBEsol": -0.45, "LDA": -0.3, "HSE06": -0.37}, {"member": "ZrO2", "note": "In every method the polar cell lies 26 to 28% of the way from the pure phase to the tetragonal phase, so its piezoelectric constants can be far from an undistorted one's. Of two searches for the stress-free polar phase, before any neutral vacancy was added, the less distorted cell was kept, which lay 26% of the way to another phase or variant. The other, at 29%, was 15 meV per formula unit lower in r²SCAN+rVV10.", "r²SCAN": -0.26, "PBEsol": -0.37, "LDA": -0.43, "HSE06": -0.2}]}, {"quantity": "the polar phase's d33 with its plane clamped, in pm/V", "methods_and_checks": ["DFT, for one domain at 0 K, from structures that the learned potential PET-MAD proposed. Each functional has its own relaxations. Signs are for an axis along the polarisation, as counted from the fluorite structure. This quantity wasn't checked against measurements in HfO2 or ZrO2."], "members": [{"member": "Hf0.5Zr0.5O2", "note": "In LDA the polar cell lies 25% of the way from the pure phase to the tetragonal phase, so its piezoelectric constants can be far from an undistorted one's.", "r²SCAN": -0.63, "PBEsol": -0.83, "LDA": 5.73, "HSE06": -0.25}, {"member": "HfO2", "r²SCAN": -0.85, "PBEsol": -1.01, "LDA": -0.54, "HSE06": -0.78}, {"member": "ZrO2", "note": "In every method the polar cell lies 26 to 28% of the way from the pure phase to the tetragonal phase, so its piezoelectric constants can be far from an undistorted one's. Of two searches for the stress-free polar phase, before any neutral vacancy was added, the less distorted cell was kept, which lay 26% of the way to another phase or variant. The other, at 29%, was 15 meV per formula unit lower in r²SCAN+rVV10.", "r²SCAN": -0.58, "PBEsol": -0.9, "LDA": -0.97, "HSE06": -0.42}]}, {"quantity": "the tetragonal phase's mean static permittivity", "methods_and_checks": ["DFT, for one domain at 0 K, from structures that the learned potential PET-MAD proposed. Each functional has its own relaxations. Against measurements, the static permittivity of stress-free cells in r²SCAN+rVV10 had errors of −31 to +145% (8 values) in HfO2 and its alloys and −11 to +27% (6 values) in ZrO2 and its alloys."], "members": [{"member": "Hf0.5Zr0.5O2", "note": "In r²SCAN+rVV10, r²SCAN, PBEsol and HSE06 the tetragonal cell has distorted with the cell's own period, and only 67 to 75% of the Hf and Zr that could have eight bonds keep them. That can halve its permittivity. The other methods are in a less distorted form. In r²SCAN+rVV10 the tetragonal cell would deform if it were wholly free, so its permittivity is only that of a held cell. The other methods weren't tested for that.", "PBEsol": 39.4, "LDA": 37.1, "HSE06": 38.1}, {"member": "HfO2", "note": "In every method the tetragonal cell has distorted with the cell's own period, and only 50 to 58% of the Hf and Zr that could have eight bonds keep them. That can halve its permittivity.", "r²SCAN+rVV10": 31.6, "r²SCAN": 31.4, "PBEsol": 36.7, "LDA": 32.7, "HSE06": 29.2}, {"member": "ZrO2", "r²SCAN+rVV10": 42.6, "r²SCAN": 49.3, "PBEsol": 46.0, "LDA": 37.5, "HSE06": 46.2}]}, {"quantity": "the monoclinic phase's mean static permittivity", "methods_and_checks": ["DFT, for one domain at 0 K, from structures that the learned potential PET-MAD proposed. Each functional has its own relaxations. Against measurements, the static permittivity of stress-free cells in r²SCAN+rVV10 had errors of −31 to +145% (8 values) in HfO2 and its alloys and −11 to +27% (6 values) in ZrO2 and its alloys."], "members": [{"member": "Hf0.5Zr0.5O2", "r²SCAN+rVV10": 18.2, "r²SCAN": 18.6, "PBEsol": 19.1, "LDA": 18.2, "HSE06": 17.9}, {"member": "HfO2", "r²SCAN+rVV10": 17.2, "r²SCAN": 17.6, "PBEsol": 18.2, "LDA": 17.4, "HSE06": 16.9}, {"member": "ZrO2", "r²SCAN+rVV10": 19.6, "r²SCAN": 20.1, "PBEsol": 20.6, "LDA": 19.4, "HSE06": 19.3}], "agreement": {"margin": 0.2, "all methods": {"on_each_member's_sign": {"agree": 3, "disagree": 0}, "on_each_pair's_order": {"agree": 3, "disagree": 0}}, "r²SCAN against r²SCAN+rVV10": {"on_each_member's_sign": {"agree": 3, "disagree": 0}, "on_each_pair's_order": {"agree": 3, "disagree": 0}, "mean_difference": 0.433, "mean_absolute_difference_as_percent_of_the_mean_size": 2.4, "mean_absolute_difference_in_changes_between_members_as_percent_of_their_mean_size": 4.2}, "PBEsol against r²SCAN+rVV10": {"on_each_member's_sign": {"agree": 3, "disagree": 0}, "on_each_pair's_order": {"agree": 3, "disagree": 0}, "mean_difference": 0.967, "mean_absolute_difference_as_percent_of_the_mean_size": 5.3, "mean_absolute_difference_in_changes_between_members_as_percent_of_their_mean_size": 4.2}, "LDA against r²SCAN+rVV10": {"on_each_member's_sign": {"agree": 3, "disagree": 0}, "on_each_pair's_order": {"agree": 3, "disagree": 0}, "mean_difference": 0.0, "mean_absolute_difference_as_percent_of_the_mean_size": 0.7, "mean_absolute_difference_in_changes_between_members_as_percent_of_their_mean_size": 16.7}, "HSE06 against r²SCAN+rVV10": {"on_each_member's_sign": {"agree": 3, "disagree": 0}, "on_each_pair's_order": {"agree": 3, "disagree": 0}, "mean_difference": -0.3, "mean_absolute_difference_as_percent_of_the_mean_size": 1.6, "mean_absolute_difference_in_changes_between_members_as_percent_of_their_mean_size": 0.0}}}]}